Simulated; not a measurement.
{"formula": "W2MnFe3", "space_group": "P6_3/mmc", "property": "electric field gradients and quadrupole couplings", "method": {"name": "r²SCAN", "program": "dft", "known_error": "In our tests on 74 crystals, none a known magnet or with a U, 83 quadrupole couplings lay typically 10% from the measured ones, but small ones can be far off, and in four salts with nearly degenerate d orbitals Fe's Mössbauer splittings were mostly 1.6 to 3 times too large."}, "notes": ["The gradients are for atoms at rest. Vzz is the tensor's principal value of largest size. A coupling is the size of eQVzz/h, for the isotope's tabulated quadrupole moment Q (Stone, IAEA, INDC(NDS)-0833, 2021).", "Spin–orbit coupling is left out, which can move the gradients at and beside W. In our tests it moved some heavy elements' by next to nothing, and Bi's in Bi₂Se₃ by over half.", "We haven't compared a gradient at W with measurement, so the known error doesn't cover it.", "The gradients are those of the magnetic state, whose order, uneven filling of the orbitals or slight distortion can give a site a gradient or an asymmetry that the structure's symmetry forbids. Where it makes a site's atoms differ, the largest is given. An NQR line leaves out the hyperfine field of that order, which would split it.", "The remaining notes are on the crystal's structure and ground state.", "r²SCAN puts the magnetic metals Cr, Fe and Co too low in energy beside many of their compounds, so one that has been made can seem unstable, most of all where that element is among its competing phases.", "r²SCAN can give a metal moments that are too large, or that the real one lacks, and can choose the wrong order."], "caution": "Some of these results are doubtful; see the notes after them.", "values": {"sites": {"W": {"Vzz_1e21_V_per_m2": -6.49, "asymmetry": 0.0}, "Mn": {"Vzz_1e21_V_per_m2": -1.54, "asymmetry": 0.0, "Vzz_axis": "along c", "isotope": "55Mn", "quadrupole_coupling_size_MHz": 12.3, "highest_NQR_line_MHz": 3.69}, "Fe": {"Vzz_1e21_V_per_m2": 1.29, "asymmetry": 0.9}}}, "structure": {"cell": {"a": 4.704, "c": 7.862}, "sites": [["W", "4f", "1/3", "2/3", 0.0684], ["Mn", "2a", 0, 0, 0], ["Fe", "6h", 0.8274, 0.6548, 0.25]], "relaxed_in": "r²SCAN", "starting_structure": "a calculated one from the Open Quantum Materials Database"}, "ground_state": {"method": "r²SCAN", "program": "dft", "energy_above_hull_meV_per_atom": 137, "magnetic_order": "ferrimagnetic"}, "notes_on_the_results": {"notes": ["By Löwdin's projections, Mn's d orbitals hold 5.68 electrons, and dxy + dx²−y² − (dxz + dyz)/2 − dz² is −0.01, with z along the axis of Vzz. These counts move charge from anions to cations, so they compare only between sites with like neighbours, and to about 0.03 electron. A positive imbalance makes Vzz more positive, but uneven p orbitals, which aren't counted, often outweigh it.", "At W and Fe, a coarser mesh of k-points may change the gradient by up to a quarter, or by 0.04 × 10²¹ V/m² where it is small.", "Where the asymmetry is near 1, Vzz's sign and axis say little."]}, "run_times": {"this_property": ["r²SCAN single point with electric field gradients, 2 runs (12 atoms, spin-polarised): 26 s (847 k-points) and 64 s (1,568 k-points) on 16 vCPUs (AMD EPYC).", "r²SCAN single point (12 atoms, 847 k-points, spin-polarised): 37 s on 16 vCPUs (AMD EPYC).", "Together these used 34 vCPU-minutes."]}}